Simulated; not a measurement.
{"molecule": "RuF(NH2)", "what": "The cross section and rate for the ionisation of amidofluororuthenium by electrons, with its polarisability, in the gas", "formula": "H2FNRu", "ligands": {"NH2": "amido"}, "about": "Each species is calculated as one molecule in vacuum, in its lowest form found. Molecules are chosen to fill series, and some have never been made.", "series": ["The ions of MF(NH2), in the gas", "The ions of Ru(NH2)X, in the gas", "The ions of RuFX, in the gas", "The ions of RuFₙ(NH2), in the gas", "The ions of RuF₂₋ₙ(NH2)ₙ, in the gas"], "method": {"structure": "The lowest form found of the neutral, a quintet, from starts that the learned potential OrbMol-v2 proposed. It was relaxed in ωB97X-D3(BJ), in PySCF.", "cross_section": "The binary-encounter-Bethe (BEB) model of Kim and Rudd (Phys. Rev. A 50, 3954), a formula with no fitted constant, on the binding and kinetic energies of Hartree–Fock orbitals from PySCF 2.15.1. Those are in def2-TZVP. The level with the largest share (98%) of the orbital that ωB97X-D3(BJ)'s ion lacks is moved to ωB97M-V's vertical ionisation energy, as is any that lies above that, and the others keep Hartree–Fock's energies, which are often too deep. The rates depend strongly on those levels, so they're rougher than the peak. It's the total over all the ions that a collision gives, but leaves out excitation followed by autoionisation. Orbitals of like energies are listed together. Atoms beyond Ne have that basis uncontracted, and SBKJC core potentials, after Huo and Kim (Chem. Phys. Lett. 319, 576). Ionisation from those cores is left out.", "on_G₀W₀'s_levels": "The same sum, on ωB97X-D3(BJ)'s orbitals in that basis, with their binding energies from PySCF's G₀W₀ (density-fitted, by analytic continuation), and with no level moved. Each estimates a band of the photoelectron spectrum, without spin–orbit coupling, though beyond about 20 eV a real band often breaks up into satellites. Levels that DFT puts deeper than 40 eV only keep DFT's energies, and are marked so. A level's make-up is Löwdin's, in the free atoms' orbitals. Each spin has levels of its own, which only roughly stand for the ion's multiplets.", "dipole_and_polarisability": "ωB97M-V without its VV10 term, in PySCF, with all electrons in x2c-TZVPPall and diffuse functions. The polarisability is the electronic part alone, from the dipole in small static fields."}, "checks_against_measurements": ["On 1 measured peak cross section of a transition metal's compound, BEB on Hartree–Fock's levels is off by 0.30 Å² (2.0%), but that is too few to judge. BEB on G₀W₀'s levels is off by 9.7%.", "The rates, and the cross sections away from the peak, aren't checked.", "On 23 measured first photoelectron bands of transition metals' compounds (mostly closed shells), G₀W₀ is off by a mean of 0.25 eV (2.6%) and at most 0.7 eV, which passes the limit of 5% that was set beforehand. Their deeper levels aren't checked.", "On 16 measured polarisabilities (of hydrides, halides, three metallocenes and OsO4), ωB97M-V is off by a mean of 0.31 Å³ (3.6%), which passes the limit of 6% that was set beforehand, as do its trends. It had no case like this one, so this counts as unchecked."], "doubts": ["Some of these results are doubtful; see the notes after them."], "vertical_ionisation_energy_eV": {"ωB97M-V": 8.87, "PBE0-D3(BJ)": 8.81, "r²SCAN-D4": 8.66, "B2GP-PLYP-D3(BJ)": 8.99, "CCSD(T)": 8.89}, "Hartree–Fock_orbitals_[binding_eV,kinetic_eV,electrons]": [[10.1, 50.7, 1, "moved to the ionisation energy"], [10.2, 37.8, 1], [10.7, 50.2, 1], [11.6, 69.1, 1], [13.6, 82.6, 1], [14.0, 56.3, 1], [14.3, 67.9, 2], [14.3, 79.0, 1], [14.9, 77.7, 2], [15.2, 71.7, 1], [16.4, 62.7, 1], [16.6, 70.2, 1], [17.0, 34.8, 1], [17.2, 70.4, 1], [18.0, 47.9, 1], [18.2, 67.8, 1], [29.6, 50.3, 2], [39.8, 105.6, 2], [57.7, 60.7, 3], [65.2, 59.9, 2], [66.5, 60.7, 1], [85.9, 37.6, 1], [92.4, 37.2, 1], [422.3, 601.9, 2], [712.7, 1013.4, 2]], "BEB_cross_section_Å²": {"10 eV": 0.0728, "12 eV": 0.375, "15 eV": 1.01, "20 eV": 2.62, "30 eV": 5.1, "50 eV": 7.34, "70 eV": 8.06, "100 eV": 8.19, "200 eV": 7.01, "500 eV": 4.39, "1000 eV": 2.74}, "its_peak": {"eV": 90, "Å²": 8.21}, "BEB_rate_coefficient_for_Maxwellian_electrons_m³_per_s": {"kT = 2 eV": {"value": 2e-16, "with_the_methods'_highest_and_lowest_ionisation_energies": [1.9e-16, 2.1e-16]}, "kT = 3 eV": {"value": 1.5e-15, "with_the_methods'_highest_and_lowest_ionisation_energies": [1.5e-15, 1.6e-15]}, "kT = 5 eV": {"value": 9.7e-15, "with_the_methods'_highest_and_lowest_ionisation_energies": [9.6e-15, 9.9e-15]}, "kT = 10 eV": {"value": 5.2e-14, "with_the_methods'_highest_and_lowest_ionisation_energies": [5.1e-14, 5.2e-14]}}, "on_G₀W₀'s_levels": {"G₀W₀_levels_[binding_eV,kinetic_eV,electrons,make-up]": [[9.0, 64.4, 1, "61% N 2p, 31% Ru 4d"], [9.3, 49.5, 1, "44% Ru 4d, 30% Ru 5s"], [9.3, 67.2, 1, "100% Ru 4d"], [9.8, 44.2, 1, "74% N 2p"], [11.0, 82.4, 1, "63% Ru 4d, 32% F 2p"], [11.3, 68.8, 1, "100% Ru 4d"], [11.9, 66.6, 1, "38% F 2p, 34% N 2p"], [12.1, 70.0, 1, "100% Ru 4d"], [12.7, 67.4, 1, "49% F 2p, 41% N 2p"], [13.0, 76.7, 2, "88% F 2p"], [13.1, 68.4, 1, "52% F 2p, 39% N 2p"], [14.1, 71.9, 2, "60% F 2p, 34% Ru 4d"], [14.8, 62.6, 1, "41% F 2p, 31% N 2p"], [15.7, 64.2, 1, "34% Ru 4d, 33% F 2p"], [16.4, 35.9, 1, "64% N 2p, 32% H 1s"], [16.8, 37.5, 1, "61% N 2p, 28% H 1s"], [25.9, 51.2, 1, "63% N 2s, 30% H 1s"], [26.4, 51.7, 1, "63% N 2s, 30% H 1s"], [34.1, 107.1, 2, "94% F 2s"], [52.5, 60.7, 3, "99% Ru 4p", "DFT's"], [55.8, 60.5, 3, "99% Ru 4p", "DFT's"], [76.3, 37.6, 1, "99% Ru 4s", "DFT's"], [79.1, 37.6, 1, "99% Ru 4s", "DFT's"], [391.7, 601.4, 2, "100% N 1s", "DFT's"], [671.7, 1012.9, 2, "100% F 1s", "DFT's"]], "BEB_cross_section_Å²": {"10 eV": 0.137, "12 eV": 0.636, "15 eV": 1.79, "20 eV": 3.89, "30 eV": 6.74, "50 eV": 9.18, "70 eV": 9.91, "100 eV": 9.95, "200 eV": 8.37, "500 eV": 5.17, "1000 eV": 3.2}, "its_peak": {"eV": 85, "Å²": 10.0}, "BEB_rate_coefficient_for_Maxwellian_electrons_m³_per_s": {"kT = 2 eV": 3.3e-16, "kT = 3 eV": 2.4e-15, "kT = 5 eV": 1.4e-14, "kT = 10 eV": 7e-14}, "agreement": "Its first level, at 8.99 eV, is 1% above ωB97M-V's vertical ionisation energy without its spin–orbit shift. Its peak is 22% above that on Hartree–Fock's levels, and its rate at kT = 3 eV is 61% above theirs."}, "in_ωB97M-V": {"dipole_moment_D": 3.13, "mean_polarisability_Å³": 7.04}, "atoms_in_ωB97X-D3(BJ)_Å": "Ru 0.000 0.000 0.000; F 1.544 -0.722 -0.849; N -1.574 0.732 0.869; H -2.342 0.188 1.234; H -1.749 1.714 1.029", "notes_on_the_results": {"doubts": ["In ωB97M-V, RuF(NH2)⁺ at the neutral's structure is a mixture of spins (⟨S²⟩ is 4.27, against 3.75 for a pure quartet), and no energy is corrected for that."]}, "run_times": ["ωB97X-D3(BJ) relaxations of a neutral species, with its vibrations, and its single points in four functionals and with spin–orbit coupling, and its ions at that structure, its Hartree–Fock orbitals and its dipole in small fields, in PySCF (5 atoms): 800 s on 4 vCPUs (Intel Xeon).", "ωB97X-D3(BJ) single points of a neutral and its cation, with the neutral's Hartree–Fock orbitals and G0W0 levels, in PySCF (5 atoms): 33 s on 4 vCPUs (AMD EPYC)."]}